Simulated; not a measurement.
{"formula": "Ca2TiTaO6", "space_group": "C2/m", "property": "magnetic ground state among collinear orders", "method": {"name": "r²SCAN+U (U = 1.4 eV on Ti)", "program": "dft", "known_error": "On oxides and halides with a U in our tests, it told rightly whether a magnet has a net moment or is an antiferromagnet in 158 of 184, missed measured ordered moments by 0.3 μB on average, and gave an order to 10 of 11 that really have none. Its competing phases and elements may have used one too. Put on one zero, their energies agreed within 0.13 meV per atom in nine of ten, but about one magnetic run in fifty ended in another state."}, "notes": ["The moments are spins alone, and a site's is that within a sphere whose radius is about 0.4 of its atom's shortest bond.", "The values with spin–orbit coupling rest on a further run, with no atom moved and the spins started along c. All the others leave it out.", "A U can give moments to a compound with one d electron that really has none, as it does the metal SrVO₃, and VO₂, whose ions really pair."], "caution": "Some of these results are doubtful; see the notes after them.", "values": {"magnetic_order": "antiferromagnetic", "kind_of_order_is_decided_in_this_method": true, "net_moment_μB_per_formula_unit": 0.0, "site_moments_μB": {"Ti": [0.65, -0.65]}, "with_spin_orbit": {"sizes_of_spin_moments_μB": {"Ti": 0.65}}, "without_it_on_the_same_k_points": {"sizes_of_spin_moments_μB": {"Ti": 0.65}}, "list_of_orders": [{"order": "the ground state's order (spins opposed in half of the Ti–Ti pairs at 5.51 Å, all at 5.57 Å and all at 5.59 Å)", "energy_meV_per_magnetic_atom": -16.4}, {"order": "spins opposed in half of the Ti–Ti pairs at 5.51 Å, none at 5.57 Å and all at 5.59 Å", "energy_meV_per_magnetic_atom": -12.1}, {"order": "spins opposed in half of the Ti–Ti pairs at 5.51 Å, all at 5.57 Å and none at 5.59 Å", "energy_meV_per_magnetic_atom": -8.9}, {"order": "parallel spins", "energy_meV_per_magnetic_atom": 0}, {"order": "spins opposed in all of the Ti–Ti pairs at 5.51 Å, none at 5.57 Å and none at 5.59 Å", "energy_meV_per_magnetic_atom": 0.2}]}, "structure": {"cell": {"a": 9.51, "b": 5.59, "c": 5.57, "beta": 126.03}, "sites": [["Ca", "4i", 0.25, 0, 0.7695], ["Ti", "2a", 0, 0, 0], ["Ta", "2d", 0, 0.5, 0.5], ["O", "4i", 0.2504, 0, 0.3496], ["O", "8j", 0.0551, 0.2539, 0.7984]], "relaxed_in": "r²SCAN+U (U = 1.4 eV on Ti)", "starting_structure": "a calculated one from the Alexandria database"}, "ground_state": {"method": "r²SCAN+U", "program": "dft", "energy_above_hull_meV_per_atom": 8}, "notes_on_the_results": {"notes": ["By their coarse meshes of k-points, the list's energies can be several meV off.", "The crystal lies 8 meV per atom above another structure of this formula, one from the Materials Project in space group P2_1/m.", "Spins are opposed in half of the Ti–Ti pairs at 5.51 Å and in all at 5.57 Å. The spins form alternating (1 1 −1) layers, 3.9 Å apart.", "This is the lowest state found from seven collinear starts. The list's distances and energies, per Ti, are from rougher runs with fewer k-points, on the structure relaxed from parallel spins. With the two compared states relaxed and with the full k-points, this state lies 16.8 meV per Ti below parallel spins. The list leaves out the state without moments, which lies at +495.", "The electrons with a U may settle in several states, and this is the lowest that a search found in this cell."]}}